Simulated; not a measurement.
{"material": "amorphous B₅₈Al₂₀Ti₁₂Si₁₀ oxide", "family": "silicate glasses and oxynitrides", "design": {"base": "B", "second": "Al", "second_percent": 20, "third": "Si", "third_percent": 10, "fourth": "Ti", "fourth_percent": 12, "nitrogen": 0}, "nominal_atomic_percent": {"Al": 7.66, "B": 22.22, "O": 61.69, "Si": 3.83, "Ti": 4.6}, "method": "One cell of this glass, which learned potentials quenched from the melt and DFT then relaxed. One cell's values scatter about the glass's. Springs kept the hot anions from pairing. So fast a quench leaves more disorder than a real glass has, and the composition may really crystallise or unmix. VASP then calculated the cells in r²SCAN+rVV10 at one k-point, without spin. A cell counts as relaxed if no force is over 0.15 eV/Å. A learned potential proposes how the ions follow a strain or a field, and directions in which it slides are pinned. That can leave one cell's modulus a fifth too high. The moduli are Voigt's averages, an upper bound. Neighbours are counted within 1.32 times the cation's usual distance to its three nearest anions, and their means are over the cations. The mean bond length averages each kind of bond's median. The formation energy is from the elements' crystals and molecules, whose runs had their own cutoff and k-meshes, with no correction. The electrons' responses are plain r²SCAN's. The spectrum is of independent electrons on a finer mesh, with the empty bands raised by HSE06's shift. Tauc's line is fitted where α is 30,000 to 200,000 per cm, and no gap is given where it ends well below the cells' lowest transitions. The index is at 633 nm, from ε∞ in a finite field, with that spectrum's dispersion.", "check_against_measurements": {"summary": "Against measurements on dense films and bulk glasses of oxides and oxynitrides, this method's mean error, and its root-mean-square error in a change, were: density 1% low and 5% (45 cases); Young's modulus 18% low and 21% (29 cases); index 1% high and 3% (34 cases); dielectric constant κ 3% low and 37% (76 cases); Tauc gap 13% low and 23% (31 cases, and 1 with no value). Over amorphous materials of all sorts, they were 1% high and 2% for 50 bond lengths, and 1% high and 13% for 53 coordination numbers. No formation energy or thermal conductivity was compared.", "properties": {"density": {"bar": "met", "least_change_taken_as_resolved": "12%"}, "Young's modulus": {"bar": "missed, with an error in a change of 21% (23% among films), against a bar of 11% and 64% for predicting no change", "least_change_taken_as_resolved": "26%"}, "refractive index": {"bar": "missed, with an error in a change of 4.1% among films, against a bar of 3.5% and 19% for predicting no change", "least_change_taken_as_resolved": "7%"}, "dielectric constant κ": {"bar": "missed, with an error in a change of 37% (45% among films), against a bar of 15% and 90% for predicting no change", "least_change_taken_as_resolved": "57%"}, "Tauc gap": {"bar": "missed, with an error in a change of 23%, against a bar of 9% and 39% for predicting no change", "least_change_taken_as_resolved": "26%"}, "mean bond length": {"bar": "missed, with an error in a change of 2.7% among films, against a bar of 2% and 22% for predicting no change", "least_change_taken_as_resolved": "4%"}, "mean coordination number": {"bar": "missed, with an error in a change of 13% (15% among films), against a bar of 10% and 69% for predicting no change", "least_change_taken_as_resolved": "17%"}}}, "atoms_in_the_cell": {"Al": 8, "B": 22, "O": 61, "Si": 4, "Ti": 4}, "density_g_per_cm3": 2.341, "youngs_modulus_gpa": 51.592, "mean_coordination": 3.526, "mean_bond_length_angstrom": 1.563, "formation_energy_ev_per_atom": -2.788, "static_dielectric_constant": 5.379, "refractive_index": 1.598, "tauc_gap_ev": 4.439, "bulk_modulus_gpa": 42.239, "shear_modulus_gpa": 19.898, "electronic_dielectric_constant": 2.504, "hse06_gap_between_levels_at_gamma_ev": 4.878, "failures": [], "structure_from_the_learned_potential": {"cubic_cell_side_angstrom": 10.696, "positions_angstrom": {"Al": [[4.665, 5.785, 4.119], [9.216, 0.386, 5.569], [1.55, 3.224, 9.924], [4.035, 4.691, 9.663], [1.304, 0.844, 7.477], [5.179, 3.241, 7.575], [7.371, 10.368, 8.173], [3.69, 3.624, 1.834]], "B": [[3.525, 0.374, 5.626], [5.85, 1.828, 5.276], [10.664, 5.279, 2.876], [8.394, 8.109, 9.14], [5.125, 8.815, 0.826], [0.878, 0.267, 2.978], [1.385, 8.421, 8.618], [9.37, 1.558, 8.004], [2.081, 4.699, 3.737], [1.227, 8.521, 2.742], [2.973, 1.343, 3.338], [7.796, 6.972, 6.995], [6.072, 4.942, 0.85], [7.388, 6.549, 4.393], [0.41, 9.379, 6.52], [0.372, 5.253, 5.257], [3.977, 5.917, 7.032], [3.249, 7.222, 9.019], [5.222, 0.04, 9.773], [3.511, 1.641, 9.263], [3.528, 7.809, 2.348], [5.737, 10.222, 6.178]], "O": [[1.037, 9.56, 7.807], [8.052, 6.983, 5.608], [3.594, 2.012, 2.358], [2.56, 8.417, 9.274], [8.237, 7.229, 10.195], [8.458, 9.282, 1.659], [0.157, 2.775, 0.082], [8.364, 3.395, 0.469], [6.371, 2.583, 4.269], [10.577, 5.391, 6.479], [3.448, 7.012, 7.665], [8.615, 0.637, 7.261], [4.975, 2.379, 6.142], [3.684, 0.672, 4.289], [4.104, 5.861, 5.726], [4.395, 7.13, 3.086], [8.756, 2.024, 9.105], [4.32, 4.814, 7.842], [1.607, 9.832, 2.71], [5.55, 9.672, 10.568], [8.29, 9.424, 9.293], [6.108, 7.908, 1.215], [0.534, 7.373, 8.654], [1.569, 1.364, 3.365], [3.906, 8.742, 1.394], [6.123, 0.59, 8.95], [8.645, 7.652, 7.811], [3.606, 6.367, 9.975], [6.393, 5.708, 4.326], [3.399, 4.566, 3.402], [9.188, 4.966, 8.888], [2.165, 7.57, 2.521], [10.654, 8.146, 3.072], [6.531, 9.443, 6.941], [5.254, 4.38, 1.714], [0.202, 10.637, 6.025], [10.222, 0.289, 2.869], [10.629, 1.884, 7.708], [2.613, 0.953, 6.413], [2.958, 3.835, 0.213], [8.06, 7.167, 3.343], [1.378, 4.584, 8.849], [8.351, 3.635, 3.052], [1.638, 4.782, 5.014], [6.354, 0.558, 5.46], [4.379, 10.114, 6.154], [0.115, 8.232, 5.913], [3.923, 0.49, 9.804], [9.224, 0.799, 0.539], [7.746, 1.018, 2.643], [9.803, 5.372, 1.816], [1.198, 4.728, 2.679], [2.144, 1.757, 8.998], [6.832, 3.57, 8.01], [10.289, 5.65, 4.161], [6.842, 6.179, 7.534], [8.927, 1.9, 4.847], [8.769, 9.59, 4.759], [5.846, 4.925, 10.189], [4.313, 2.744, 9.048], [7.292, 5.492, 1.318]], "Si": [[8.487, 4.429, 1.692], [8.899, 0.119, 1.95], [9.37, 2.249, 10.574], [7.854, 2.239, 3.719]], "Ti": [[7.815, 7.634, 1.342], [7.377, 4.989, 8.834], [9.515, 8.053, 4.503], [0.07, 5.628, 8.278]]}}, "structure_relaxed_by_dft": {"cubic_cell_side_angstrom": 10.713, "positions_angstrom": {"Al": [[4.684, 5.782, 4.123], [9.207, 0.411, 5.589], [1.554, 3.25, 9.913], [4.09, 4.681, 9.677], [1.28, 0.848, 7.487], [5.146, 3.209, 7.542], [7.374, 10.371, 8.151], [3.701, 3.649, 1.821]], "B": [[3.519, 0.347, 5.626], [5.831, 1.823, 5.277], [10.696, 5.312, 2.895], [8.481, 8.147, 9.191], [5.132, 8.773, 0.779], [0.87, 0.285, 3.001], [1.391, 8.427, 8.637], [9.354, 1.572, 8.04], [2.096, 4.706, 3.753], [1.216, 8.549, 2.76], [2.975, 1.361, 3.342], [7.816, 6.971, 7.03], [6.114, 4.942, 0.819], [7.407, 6.559, 4.416], [0.39, 9.398, 6.552], [0.39, 5.295, 5.281], [3.976, 5.894, 7.032], [3.268, 7.207, 9.027], [5.195, 10.699, 9.73], [3.505, 1.629, 9.244], [3.531, 7.808, 2.351], [5.75, 10.211, 6.159]], "O": [[1.038, 9.57, 7.831], [8.071, 6.999, 5.639], [3.601, 2.044, 2.368], [2.578, 8.404, 9.276], [8.432, 7.346, 10.319], [8.409, 9.351, 1.728], [0.179, 2.777, 0.065], [8.414, 3.377, 0.539], [6.378, 2.612, 4.306], [10.598, 5.422, 6.505], [3.408, 6.973, 7.663], [8.591, 0.674, 7.272], [4.906, 2.335, 6.12], [3.677, 0.669, 4.289], [4.121, 5.832, 5.729], [4.395, 7.129, 3.097], [8.748, 2.034, 9.156], [4.339, 4.797, 7.853], [1.595, 9.864, 2.728], [5.52, 9.619, 10.508], [8.334, 9.468, 9.261], [6.13, 7.88, 1.167], [0.52, 7.394, 8.688], [1.569, 1.388, 3.364], [3.917, 8.719, 1.372], [6.099, 0.549, 8.912], [8.673, 7.613, 7.873], [3.685, 6.369, 9.979], [6.41, 5.718, 4.336], [3.414, 4.575, 3.401], [9.153, 4.954, 8.912], [2.16, 7.596, 2.54], [10.654, 8.18, 3.089], [6.562, 9.43, 6.913], [5.257, 4.414, 1.672], [0.164, 10.664, 6.072], [10.225, 0.306, 2.922], [10.623, 1.884, 7.755], [2.594, 0.889, 6.425], [2.98, 3.84, 0.184], [8.082, 7.183, 3.369], [1.33, 4.624, 8.865], [8.358, 3.714, 3.106], [1.652, 4.804, 5.035], [6.354, 0.554, 5.453], [4.39, 10.102, 6.14], [0.096, 8.256, 5.93], [3.898, 0.46, 9.769], [9.284, 0.793, 0.567], [7.77, 1.102, 2.656], [9.826, 5.414, 1.839], [1.203, 4.731, 2.698], [2.14, 1.783, 8.978], [6.836, 3.487, 7.881], [10.334, 5.71, 4.181], [6.851, 6.166, 7.553], [8.937, 1.939, 4.882], [8.771, 9.633, 4.776], [5.907, 4.87, 10.162], [4.325, 2.723, 9.04], [7.323, 5.505, 1.288]], "Si": [[8.516, 4.463, 1.717], [8.905, 0.16, 1.989], [9.404, 2.247, 10.615], [7.871, 2.306, 3.756]], "Ti": [[7.852, 7.681, 1.375], [7.354, 4.884, 8.762], [9.523, 8.091, 4.526], [0.014, 5.662, 8.3]]}}, "run_times": ["melt and quench on the learned potential PET-MAD-S 1.6 (with VASP's single points, to correct its pressure), 6 runs (99 to 102 atoms): 8,698 to 19,456 s each on 4 vCPUs (AMD EPYC).", "r²SCAN+rVV10 relaxation in VASP, 6 runs (99 to 102 atoms): 386 to 2,133 s each on 16 vCPUs (AMD EPYC).", "r²SCAN response to a field in VASP, 4 runs (99 to 102 atoms): 666 to 1,868 s each on 16 vCPUs (AMD EPYC, Intel Xeon).", "r²SCAN response to a field in VASP (again, by damped steps, as the Born charges had missed their sum rule), 2 runs (99 atoms): 2,324 to 2,657 s each on 16 vCPUs (AMD EPYC).", "r²SCAN+rVV10 force constants in VASP, 4 runs (99 to 102 atoms): 571 to 822 s each on 16 vCPUs (AMD EPYC, Intel Xeon).", "r²SCAN+rVV10 elastic constants in VASP, 6 runs (99 to 102 atoms): 805 to 1,312 s each on 16 vCPUs (AMD EPYC, Intel Xeon).", "HSE06 levels in VASP, 4 runs (99 to 102 atoms): 132 to 157 s each on 16 vCPUs (AMD EPYC, Intel Xeon).", "r²SCAN optical spectrum in VASP, 4 runs (99 to 102 atoms): 400 to 913 s each on 16 vCPUs (AMD EPYC, Intel Xeon)."]}